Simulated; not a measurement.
{"formula": "MgTa3B8", "space_group": "P6/mmm", "property": "optical response and colour of a metal", "method": {"name": "r²SCAN", "program": "dft", "known_error": "In our tests on 21 metals, its reflectance near 633 nm missed the measured one by 4 percentage points in the median, but by 19 to 28 in copper, TiN and AuAl₂, and in an earlier test by 38 in VN."}, "notes": ["The spectrum is that of independent particles, without local fields or spin–orbit coupling. The free electrons' damping isn't calculated, but taken as 0.1 eV. The transitions between bands are smeared by 0.1 eV, and their lifetimes, which would smooth peaks and dips, are left out.", "A reflectance is a flat surface's at normal incidence, and the colour is that of its mirror reflection in daylight. They and ε are means over polarisations. The film is free-standing and has that mean ε, and the sunlight is AM1.5G. The sphere is far smaller than the wavelength, and a value for a range is a mean over photon energy. The dip is the lowest clear local minimum from 390 to 750 nm, and its place is only rough.", "The lowest plasmon is taken as the first energy at which ε₁ rises through zero with an ε₂ under 2, or under 5 if that zero is sharp. The strongest peak of energy loss can lie far higher. Over 8 eV ε₁ often grazes zero, so the plasmon can be many eV wide, and another zero could have counted. Its energy hasn't been tested against measurement."], "values": {"unscreened_plasma_energy_of_free_electrons_eV": 5.33, "least_unscreened_plasma_energy_over_polarisations_eV": 4.18, "polarisation_of_plasmon_and_onset": "across c", "lowest_plasmon_eV": 22.46, "interband_onset_eV": null, "reflectance_percent": {"450 nm": 49, "550 nm": 51, "633 nm": 61, "650 nm": 63}, "permittivity_at_633_nm": {"ε1": -7.1, "ε2": 18}, "dip_in_reflectance": {"wavelength_nm": 510, "reflectance_percent": 45}, "interband_ε2": {"0.5 eV": 73, "0.75 eV": 55, "1 eV": 50, "1.25 eV": 43, "1.5 eV": 25, "2 eV": 17, "3 eV": 15, "5 eV": 8.0}, "plasmonic_quality_−ε1/ε2_at_633_nm": 0.39, "colour_CIELAB": {"L*": 78, "a*": 8, "b*": 4, "C*": 9}, "sunlight_absorbed_by_an_opaque_piece_percent": 35, "daylight_through_a_10_nm_film_percent": 29, "width_of_hyperbolic_range_eV": 0.0, "absorption_of_a_small_sphere_in_water_um2_per_um3": {"400 to 700 nm": 17, "700 to 1350 nm": 3.4}, "mean_interband_ε2_from_800_to_2500_nm": 48}, "structure": {"cell": {"a": 3.074, "c": 13.558}, "sites": [["Mg", "1a", 0, 0, 0], ["Ta", "1b", 0, 0, 0.5], ["Ta", "2e", 0, 0, 0.2588], ["B", "4h", "1/3", "2/3", 0.1316], ["B", "4h", "1/3", "2/3", 0.3783]], "relaxed_in": "r²SCAN", "starting_structure": "a calculated one, made by putting other elements into a structure from the Materials Project or the Crystallography Open Database and relaxing it with the learned potential PET-OMat"}, "ground_state": {"method": "r²SCAN", "program": "dft", "energy_above_hull_meV_per_atom": 81, "magnetic_order": "none"}, "notes_on_the_results": {"notes": ["The DFT code found the electrons' ground state again for the spectrum, with its own PAW datasets, at the structure that an earlier build had relaxed. The spectrum's ε₁ includes, at each photon energy, the part from the empty bands above those that are summed, and from the atoms' cores where their datasets allow that.", "The free electrons' plasma energy is 5.33 eV (5.8 across c and 4.2 along c). The plasmon is given for light polarised across c, where the crystal conducts best. That polarisation's ε₁ first rises through zero at 2.31 eV, but with an ε₂ of 9.4 that is too damped to count as a plasmon. The lowest zero that is sharp, or has little loss, is the plasmon at 22.46 eV.", "For light polarised across c, the ε₂ of the transitions between bands is already over 1 at 0.3 eV, the lowest energy that is looked at, so no onset is given. A clear window, in which it stays under 1 just above the plasmon, is looked for only where the plasmon lies under 5 eV.", "At 633 nm, depending on the polarisation, it reflects 60% across c and 65% along c, a contrast of 6 points by the unrounded values.", "Between 0.5 and 5 eV, a small sphere of it in water absorbs with its most prominent peak at 2.28 eV, where its cross-section for each volume is 19 μm² per μm³ and ε is −0.74 + 9.4i for the polarisation that absorbs most. By 5 eV that cross-section has risen further, to 53. The sphere's plasmon needs ε₁ near −3.5 and a small ε₂.", "From 2.32 eV to 3.13 eV, ε₁ is negative for one polarisation and positive for another, and that is the widest of several such stretches. But to count as hyperbolic it has to be larger in size than ε₂ in both, and no such range is 0.05 eV wide. Within that stretch it comes nearest at 2.47 eV, where ε is 4.0 + 11i across c and −5.8 + 17i along c."]}, "run_times": {"this_property": ["r²SCAN single point with independent-particle optics (12 atoms, 784 k-points, 55 empty bands, k·p interpolation between the k-points): 60 s on 16 vCPUs (Intel Xeon)."]}}